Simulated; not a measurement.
{"material": "Bi(0001) on ReO₃(110) (rhenium trioxide structure)", "family": "metal films on metallic oxides", "design": {"metal": "Bi(0001)", "substrate": "ReO3(110)"}, "interface": "Bi(0001) on ReO₃(110) (rhenium trioxide structure)", "metal_structure": "α-arsenic", "model": "A clean film on a clean face, at 0 K. It is strained to a common cell with at least six of its atoms to a layer, and never to a smaller one or a multiple of that, even where the two lattices match, so it usually meets the face at many different sites. The work of adhesion is the work to part them, or twice the metal's surface energy if that is less. The contact angle follows from it by the Young–Dupré equation.", "method": "r²SCAN+rVV10 with PAW, in the DFT code. The learned potential PET-MAD searched for the face's reconstruction and the film's placing, and DFT relaxed the lowest that it found, with the ceramic's lower half held and the film's outer layers rigid. There is no dipole correction. The film was laid on two reconstructions. The first is from a search of the face's smallest cell, and the second is the lowest that fits this cell from further searches, of larger cells too. The work is counted from the more stable interface, which is the second, to the lower of the two bare slabs and of the two free films. The structures, the distances and the work before the sides relax are that interface's. The ceramic's surface energy is that of the lowest reconstruction that PET-MAD found in short searches of the face's smallest cell and of larger ones, by r²SCAN+rVV10, with its own PAW datasets and a smooth cutoff centred on 540 eV. It was relaxed on the slab's top, and the underside's share was taken off, so that the value is for a slab with it on both faces. A longer search might lower it. Each material's crystal, the ceramic's surface energy and the metal's were calculated once beforehand, and aren't among this design's timed runs. The crystals are from the DFT code, and a surface energy whose method isn't given above is from the DFT code.", "check_against_measurements": {"summary": "No measurement of wetting was found for these crystals, so the values are unchecked. On insulating oxides and halides, the same method's changes were 0.73 J/m² off, against 0.84 for predicting none.", "properties": {}}, "known_limit": "There is no Hubbard U, and no spin unless the metal is a magnet, so the oxide's metal ions at the cut face may be poorly described.", "warnings": ["This face is polar, so half of its outermost plane was moved to the slab's other side. A real one may be compensated otherwise.", "There is no spin–orbit coupling, which weakens the bonds of metallic bismuth, and lowers the conduction edge of a compound of lead or bismuth."], "caution": "Some of these results are doubtful; see the notes after them.", "work_of_adhesion_J_per_m2": 0.35, "work_to_part_J_per_m2": 0.35, "work_to_part_before_sides_relax_J_per_m2": 0.37, "work_to_part_by_PET_MAD_J_per_m2": 0.18, "given_back_as_sides_relax_J_per_m2": {"film": 0.0, "ceramic": 0.01}, "contact_angle_degrees": 82, "metal_surface_energy_J_per_m2": 0.31, "ceramic_surface_energy_mean_of_both_faces_J_per_m2": 0.85, "first_layer_above_highest_ceramic_atom_angstrom": 2.43, "first_layer_to_nearest_ceramic_atom": {"Bi–O": {"least_angstrom": 2.87, "mean_angstrom": 3.35, "film_atoms": 7, "film_atoms_near_the_least": 2, "near_means_within_angstrom": 0.35}, "Bi–Re": {"least_angstrom": 4.16, "mean_angstrom": 4.51, "film_atoms": 7, "film_atoms_near_the_least": 3, "near_means_within_angstrom": 0.35}}, "in_the_top_angstrom_of_a_cell_of_the_bare_face": "6 O, over the 6 cells that the film spans, for the reconstruction under the film", "area_angstrom2": 118.7, "film_principal_strains": [0.003, -0.0446], "angle_as_laid_between_film_shortest_in_plane_bond_and_face_shortest_repeat_degrees": 31.2, "k_mesh": [4, 2, 1], "crystals": ["ReO₃ is indexed in Pm-3m, with a = 3.740 Å, as DFT relaxed it. It started from the Crystallography Open Database's entry 1010031, which PET-MAD relaxed first.", "Bi is indexed in R-3m, with a = 4.521 Å, c = 12.034 Å, as DFT relaxed it. It started from the Crystallography Open Database's entry 9009658, which PET-MAD relaxed first."], "structure_relaxed_by_PET_MAD": {"cell_angstrom": [[0.0, -7.481, 0.0], [15.869, -3.74, 0.0], [0.0, 0.0, 34.449]], "elements": ["O", "O", "O", "O", "O", "O", "Re", "Re", "Re", "Re", "Re", "Re", "O", "O", "O", "O", "O", "O", "O", "O", "O", "O", "O", "O", "O", "O", "O", "O", "O", "O", "Re", "Re", "Re", "Re", "Re", "Re", "O", "O", "O", "O", "O", "O", "O", "O", "O", "O", "O", "O", "O", "O", "O", "O", "O", "O", "Re", "Re", "Re", "Re", "Re", "Re", "O", "O", "O", "O", "O", "O", "O", "O", "O", "O", "O", "O", "O", "O", "O", "O", "O", "O", "Re", "Re", "Re", "Re", "Re", "Re", "O", "O", "O", "O", "O", "O", "O", "O", "O", "O", "O", "O", "Bi", "Bi", "Bi", "Bi", "Bi", "Bi", "Bi", "Bi", "Bi", "Bi", "Bi", "Bi", "Bi", "Bi", "Bi", "Bi", "Bi", "Bi", "Bi", "Bi", "Bi", "Bi", "Bi", "Bi", "Bi", "Bi", "Bi", "Bi", "Bi", "Bi", "Bi", "Bi", "Bi", "Bi", "Bi", "Bi", "Bi", "Bi", "Bi", "Bi", "Bi", "Bi"], "positions_angstrom": [[5.267, -7.48, 5.5], [15.846, -3.739, 5.5], [5.267, -3.739, 5.5], [15.846, -7.48, 5.5], [10.556, -7.48, 5.5], [10.556, -3.739, 5.5], [10.589, -7.484, 7.196], [5.3, -7.484, 7.196], [10.589, -3.743, 7.196], [5.3, -3.743, 7.196], [0.01, -3.743, 7.196], [0.01, -0.003, 7.196], [10.59, -5.611, 7.261], [5.3, -5.611, 7.261], [10.59, -9.351, 7.261], [5.3, -1.871, 7.261], [0.01, -1.871, 7.261], [0.01, -5.611, 7.261], [6.74, -7.48, 8.269], [1.45, -7.48, 8.269], [6.74, -3.74, 8.269], [1.45, -3.74, 8.269], [12.03, -7.48, 8.269], [12.03, -3.74, 8.269], [9.196, -7.48, 8.324], [3.906, -7.48, 8.324], [9.196, -3.74, 8.324], [3.906, -3.74, 8.324], [14.486, -7.48, 8.324], [14.486, -3.74, 8.324], [7.937, -7.48, 9.772], [2.647, -7.48, 9.772], [7.937, -3.74, 9.772], [2.647, -3.74, 9.772], [13.226, -7.48, 9.772], [13.226, -3.74, 9.772], [7.933, -5.61, 9.753], [2.643, -5.61, 9.753], [7.933, -1.87, 9.753], [2.643, -1.87, 9.753], [13.222, -5.61, 9.753], [13.222, -9.35, 9.753], [9.257, -7.481, 11.059], [3.967, -7.481, 11.059], [9.257, -3.74, 11.059], [3.967, -3.74, 11.059], [14.546, -7.481, 11.059], [14.546, -3.74, 11.059], [6.612, -7.481, 11.059], [1.322, -7.481, 11.059], [6.612, -3.74, 11.059], [1.322, -3.74, 11.059], [11.902, -7.481, 11.059], [11.902, -3.74, 11.059], [10.58, -7.482, 12.367], [5.29, -7.482, 12.374], [10.578, -3.741, 12.368], [5.29, -3.742, 12.372], [-0.0, -3.741, 12.371], [0.001, -0.002, 12.37], [10.437, -5.611, 12.416], [5.432, -5.611, 12.422], [10.723, -9.351, 12.416], [5.15, -1.871, 12.423], [0.143, -1.871, 12.417], [15.728, -9.351, 12.421], [6.614, -7.726, 13.773], [1.323, -7.238, 13.761], [6.609, -3.499, 13.77], [1.325, -3.986, 13.765], [11.902, -7.234, 13.758], [11.905, -3.988, 13.756], [9.251, -7.729, 13.753], [3.965, -7.233, 13.764], [9.251, -3.488, 13.754], [3.962, -3.988, 13.765], [14.543, -7.229, 13.764], [14.542, -3.991, 13.76], [7.944, -7.104, 14.853], [2.642, -7.86, 14.853], [7.938, -4.119, 14.851], [2.643, -3.365, 14.857], [13.218, -7.86, 14.846], [13.222, -3.365, 14.845], [9.116, -5.609, 15.089], [2.629, -6.973, 16.293], [7.965, -3.236, 16.295], [3.812, -1.871, 15.118], [13.2, -6.982, 16.295], [14.391, -9.351, 15.101], [7.984, -7.984, 16.3], [1.474, -1.872, 15.119], [6.777, -5.613, 15.136], [2.632, -4.245, 16.302], [12.05, -9.353, 15.101], [13.206, -4.25, 16.288], [11.257, -9.231, 18.906], [9.006, -5.508, 18.903], [6.697, -9.249, 18.892], [15.808, -9.233, 18.907], [13.547, -12.985, 18.979], [20.347, -9.24, 18.882], [18.064, -12.993, 18.938], [13.533, -10.417, 20.567], [11.251, -6.717, 20.577], [8.979, -10.448, 20.527], [18.084, -10.442, 20.538], [15.823, -6.73, 20.601], [6.734, -6.715, 20.541], [20.331, -14.212, 20.569], [11.258, -11.488, 23.325], [8.991, -7.748, 23.325], [6.724, -4.007, 23.325], [15.792, -11.488, 23.325], [13.525, -7.748, 23.325], [20.326, -11.488, 23.325], [18.059, -7.748, 23.325], [11.258, -8.994, 24.938], [8.991, -5.254, 24.938], [6.724, -8.994, 24.938], [15.792, -8.994, 24.938], [13.525, -12.735, 24.938], [20.326, -8.994, 24.938], [18.059, -12.735, 24.938], [13.525, -10.241, 27.336], [11.258, -6.501, 27.336], [8.991, -10.241, 27.336], [18.059, -10.241, 27.336], [15.792, -6.501, 27.336], [6.724, -6.501, 27.336], [20.326, -13.981, 27.336], [11.258, -11.488, 28.949], [8.991, -7.748, 28.949], [6.724, -4.007, 28.949], [15.792, -11.488, 28.949], [13.525, -7.748, 28.949], [20.326, -11.488, 28.949], [18.059, -7.748, 28.949]]}, "structure_relaxed_by_DFT": {"cell_angstrom": [[0.0, -7.481, 0.0], [15.869, -3.74, 0.0], [0.0, 0.0, 34.449]], "elements": ["O", "O", "O", "O", "O", "O", "Re", "Re", "Re", "Re", "Re", "Re", "O", "O", "O", "O", "O", "O", "O", "O", "O", "O", "O", "O", "O", "O", "O", "O", "O", "O", "Re", "Re", "Re", "Re", "Re", "Re", "O", "O", "O", "O", "O", "O", "O", "O", "O", "O", "O", "O", "O", "O", "O", "O", "O", "O", "Re", "Re", "Re", "Re", "Re", "Re", "O", "O", "O", "O", "O", "O", "O", "O", "O", "O", "O", "O", "O", "O", "O", "O", "O", "O", "Re", "Re", "Re", "Re", "Re", "Re", "O", "O", "O", "O", "O", "O", "O", "O", "O", "O", "O", "O", "Bi", "Bi", "Bi", "Bi", "Bi", "Bi", "Bi", "Bi", "Bi", "Bi", "Bi", "Bi", "Bi", "Bi", "Bi", "Bi", "Bi", "Bi", "Bi", "Bi", "Bi", "Bi", "Bi", "Bi", "Bi", "Bi", "Bi", "Bi", "Bi", "Bi", "Bi", "Bi", "Bi", "Bi", "Bi", "Bi", "Bi", "Bi", "Bi", "Bi", "Bi", "Bi"], "positions_angstrom": [[5.267, -7.48, 5.5], [15.846, -3.739, 5.5], [5.267, -3.739, 5.5], [15.846, -7.48, 5.5], [10.556, -7.48, 5.5], [10.556, -3.739, 5.5], [10.589, -7.484, 7.196], [5.3, -7.484, 7.196], [10.589, -3.743, 7.196], [5.3, -3.743, 7.196], [0.01, -3.743, 7.196], [0.01, -0.003, 7.196], [10.59, -5.611, 7.261], [5.3, -5.611, 7.261], [10.59, -9.351, 7.261], [5.3, -1.871, 7.261], [0.01, -1.871, 7.261], [0.01, -5.611, 7.261], [6.74, -7.48, 8.269], [1.45, -7.48, 8.269], [6.74, -3.74, 8.269], [1.45, -3.74, 8.269], [12.03, -7.48, 8.269], [12.03, -3.74, 8.269], [9.196, -7.48, 8.324], [3.906, -7.48, 8.324], [9.196, -3.74, 8.324], [3.906, -3.74, 8.324], [14.486, -7.48, 8.324], [14.486, -3.74, 8.324], [7.937, -7.48, 9.772], [2.647, -7.48, 9.772], [7.937, -3.74, 9.772], [2.647, -3.74, 9.772], [13.226, -7.48, 9.772], [13.226, -3.74, 9.772], [7.933, -5.61, 9.753], [2.643, -5.61, 9.753], [7.933, -1.87, 9.753], [2.643, -1.87, 9.753], [13.222, -5.61, 9.753], [13.222, -9.35, 9.753], [9.257, -7.481, 11.059], [3.967, -7.481, 11.059], [9.257, -3.74, 11.059], [3.967, -3.74, 11.059], [14.546, -7.481, 11.059], [14.546, -3.74, 11.059], [6.612, -7.481, 11.059], [1.322, -7.481, 11.059], [6.612, -3.74, 11.059], [1.322, -3.74, 11.059], [11.902, -7.481, 11.059], [11.902, -3.74, 11.059], [10.58, -7.478, 12.361], [5.291, -7.48, 12.366], [10.578, -3.738, 12.36], [5.289, -3.739, 12.367], [0.001, -3.739, 12.364], [0.002, 0.002, 12.363], [10.444, -5.609, 12.41], [5.422, -5.609, 12.419], [10.715, -9.349, 12.411], [5.159, -1.869, 12.417], [0.134, -1.868, 12.416], [15.736, -9.35, 12.414], [6.629, -7.699, 13.781], [1.339, -7.252, 13.77], [6.624, -3.516, 13.78], [1.337, -3.96, 13.775], [11.919, -7.248, 13.766], [11.915, -3.963, 13.759], [9.242, -7.701, 13.764], [3.954, -7.26, 13.776], [9.239, -3.51, 13.763], [3.95, -3.955, 13.781], [14.532, -7.258, 13.775], [14.53, -3.958, 13.77], [7.945, -7.104, 14.867], [2.643, -7.845, 14.871], [7.94, -4.106, 14.868], [2.639, -3.364, 14.877], [13.22, -7.85, 14.865], [13.216, -3.363, 14.855], [9.104, -5.604, 15.145], [2.635, -6.934, 16.298], [7.964, -3.204, 16.301], [3.794, -1.865, 15.192], [13.204, -6.955, 16.304], [14.372, -9.349, 15.18], [7.984, -8.003, 16.303], [1.481, -1.862, 15.16], [6.79, -5.606, 15.188], [2.621, -4.26, 16.315], [12.055, -9.346, 15.139], [13.19, -4.274, 16.283], [11.275, -9.2, 18.698], [9.003, -5.479, 18.729], [6.679, -9.207, 18.738], [15.802, -9.19, 18.703], [13.567, -12.954, 18.866], [20.352, -9.198, 18.688], [18.058, -12.968, 18.764], [13.541, -10.358, 20.416], [11.237, -6.705, 20.422], [8.996, -10.407, 20.35], [18.08, -10.4, 20.349], [15.848, -6.721, 20.469], [6.723, -6.667, 20.393], [20.319, -14.186, 20.421], [11.261, -11.547, 23.018], [8.994, -7.806, 23.018], [6.727, -4.066, 23.018], [15.795, -11.547, 23.018], [13.528, -7.806, 23.018], [20.329, -11.547, 23.018], [18.062, -7.806, 23.018], [11.261, -9.053, 24.631], [8.994, -5.313, 24.631], [6.727, -9.053, 24.631], [15.795, -9.053, 24.631], [13.528, -12.793, 24.631], [20.329, -9.053, 24.631], [18.062, -12.793, 24.631], [13.528, -10.3, 27.029], [11.261, -6.56, 27.029], [8.994, -10.3, 27.029], [18.062, -10.3, 27.029], [15.795, -6.56, 27.029], [6.727, -6.56, 27.029], [20.329, -14.04, 27.029], [11.261, -11.547, 28.642], [8.994, -7.806, 28.642], [6.727, -4.066, 28.642], [15.795, -11.547, 28.642], [13.528, -7.806, 28.642], [20.329, -11.547, 28.642], [18.062, -7.806, 28.642]]}, "notes_on_the_results": {"warnings": ["The face's reconstructions come from short searches, so the film or the bare face may prefer yet another."]}, "run_times": ["search of a film's placings with PET-MAD (138 atoms): 298 s on 16 vCPUs (AMD EPYC).", "r²SCAN+rVV10 relaxation of a slab, 5 runs (42 to 138 atoms): 47 to 878 s each on 16 vCPUs (AMD EPYC, Intel Xeon).", "r²SCAN+rVV10 single point of a bare slab, 2 runs (96 atoms): 52 to 246 s each on 16 vCPUs (AMD EPYC, Intel Xeon).", "r²SCAN+rVV10 single point of a bare film in the DFT code, 2 runs (42 atoms): 33 to 43 s each on 16 vCPUs (AMD EPYC).", "r²SCAN+rVV10 single point of a joined cell, 2 runs (138 atoms): 104 to 212 s each on 16 vCPUs (AMD EPYC, Intel Xeon).", "search of a film's placings with PET-MAD (138 atoms): 109 s on 16 vCPUs (Intel Xeon).", "r²SCAN+rVV10 relaxation of a joined cell (138 atoms): 432 s on 16 vCPUs (AMD EPYC).", "r²SCAN+rVV10 relaxation of a bare slab, 2 runs (96 atoms): 107 to 167 s each on 16 vCPUs (AMD EPYC).", "r²SCAN+rVV10 relaxation of a bare film in the DFT code, 2 runs (42 atoms): 119 to 328 s each on 16 vCPUs (AMD EPYC, Intel Xeon)."]}